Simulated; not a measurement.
{"material": "amorphous SiO₂/largely crystalline HfO₂ with an oxide layer of 50% Ta and 50% Y, at 3.6×10¹⁴ cations/cm²", "family": "thinner and thicker dipole layers between amorphous silica and largely crystalline hafnia", "design": {"dopant": "Y", "codopant": "Ta", "share": 50, "cations": 4}, "added_cations_1e14_per_cm2": {"Ta": 1.81, "Y": 1.81}, "method": "Learned potentials made this structure. NEP89 quenched the two films, and PET-MAD relaxed them, and then, with every mass set to 25 u, melted the middle of the stack at 5000 K, held it at 3200 K for 4.5 ps, cooled it to 1400 K in 9 ps and then to 100 K, and relaxed it. r²SCAN at 500 eV (PAW, Γ point, dipole correction) then relaxed it for up to 12 steps, towards 0.12 eV/Å. Atoms tagged 0 stayed where the potentials put them, and those tagged 2 moved as one body. The undoped stacks' and crystalline oxides' values were calculated beforehand in the DFT code, with the same PAW files. A threshold shift is the vacuum step of a blank, which is the same stack with a layer of HfO₂, less this stack's. The blank's layer has as many cations as this one. What HSE06 adds to the blank is taken from a blank with eight. No cell was tested for whether bonds still join the silica to the hafnia.", "check_against_measurements": "At this dose the method failed its check. With La, Al and Y, mean shifts from the blank were 0.165 V off, where predicting no shift gives 0.166, though the three came out in the measured order. From the stack with no layer, which wasn't the check's zero, they were 0.05 V off. The measured values were interpolated or scaled from other doses, and the other elements and quantities are unchecked at this one. Measured with Ta alone, in other stacks: about +0.1 V from a cap of unknown dose (Sato et al., VLSI Symposium 2008). Measured with Y alone, in other stacks: −0.14 V for 0.1 nm of its oxide, and −0.22 V for 0.7 nm (Zheng et al., IEEE Transactions on Electron Devices, 2022).", "limits": "There is no silicon channel, gate metal or fixed charge, and the layer was put at the interface by hand. The potentials have no explicit long-range electrostatics. PET-MAD's energies favour large dipoles more than r²SCAN's do, so it probably exaggerates differences between layers. The slab's free faces can set its gap. The melt's height is fixed by an assumed volume for each oxide, which the added thickness mostly repeats.", "note": "This is one small glass. Its step scatters from glass to glass by 0.6 to 1.2 V, depending on the layer, so only the mean of many is a prediction. A state's shares are as the DFT code divides it among the atoms, and another division would give other shares.", "zero_of_the_shifts": "The blank only adds HfO₂ to HfO₂, which should shift nothing, yet its vacuum step lies 0.21 ± 0.05 V from that of the stack with no layer, for an unknown cause. So the zero of these shifts is unsure by about that much, and those from the blank were mostly more negative than the measured ones. This layer's mean shift is negative from the blank and positive from the stack with no layer, so the calculation doesn't show which way it moves a threshold.", "threshold_shift_of_all_cells_V": {"mean": -0.13, "standard_error": 0.082, "cells": 127, "mean_from_the_stack_with_no_layer": 0.084}, "r2SCAN": {"vacuum_step_hafnia_less_silica_eV": -1.106, "slab_gap_eV": 4.345, "highest_filled_state_shares": {"Si": 0.0, "O": 0.96, "Hf": 0.04, "Y": 0.0, "Ta": 0.0}, "lowest_empty_state_shares": {"Si": 0.01, "O": 0.34, "Hf": 0.22, "Y": 0.0, "Ta": 0.42}, "threshold_shift_V": -0.229, "largest_force_left_eV_per_angstrom": 0.077, "dopants": {"Ta": {"effective_coordination_number": 4.85, "oxygen_bond_angstrom": 1.92, "share_of_its_oxygens_on_Si": 0.2, "share_of_its_oxygens_on_Hf": 0.7}, "Y": {"effective_coordination_number": 4.25, "oxygen_bond_angstrom": 2.198, "share_of_its_oxygens_on_Si": 0.9, "share_of_its_oxygens_on_Hf": 0.4}}, "Si_O_Si_bridges": 39, "oxygens_on_one_Si": 18, "O_O_bonds": 0}, "structure_from_the_learned_potentials": {"cell_angstrom": [10.5, 10.5, 28.0], "elements": "Si O O Si Si O O O O Si O O O Si O Si O Si O O O O Si O Si Si Si Si O O Si O O O Si Si Si Si O O O O Si O O O Si O O O O O O O O Si O O O O O O O O O Si O Si O Si O Si O O O Hf O O Hf O Hf Hf Hf O O Hf Hf O Hf O O O Hf O Hf O O O O O Hf Hf O O Hf O Hf O O O O O O Hf Hf O O Hf O O O O O Hf O Hf O O O Hf O Hf O O O Hf Hf O O Hf O O O O O O O Y O O Ta O Ta Y O O", "tags": "011110101110101011011100011100110011010010000101001111111101111000100001212211212121211222211211112122212211112111122122121122222212211212112121111111111111", "positions_angstrom": [[6.169, 8.598, 8.393], [2.562, 7.708, 14.772], [9.742, 3.008, 9.908], [9.198, 10.086, 10.724], [7.594, 6.021, 11.621], [3.147, 6.063, 6.634], [1.884, 6.863, 11.539], [7.966, 6.501, 5.89], [5.315, 8.248, 9.691], [7.647, 1.598, 13.288], [5.657, 6.546, 18.924], [3.481, 0.656, 8.054], [6.259, 5.088, 11.572], [1.668, 5.991, 7.324], [7.628, 10.038, 11.335], [1.436, 3.488, 6.025], [4.148, 9.386, 17.27], [1.538, 0.28, 11.951], [7.749, 8.847, 8.584], [0.318, 5.264, 13.897], [5.354, 0.883, 10.121], [5.43, 9.453, 12.193], [9.06, 3.06, 6.37], [9.16, 4.525, 7.015], [2.323, 1.757, 8.241], [9.332, 3.383, 11.454], [4.672, 5.138, 11.531], [2.236, 5.924, 10.244], [2.502, 4.258, 5.012], [5.231, 5.897, 5.234], [8.605, 7.708, 9.336], [8.822, 4.919, 11.609], [0.892, 1.212, 8.763], [1.892, 6.64, 8.804], [6.082, 0.251, 11.402], [0.91, 3.676, 13.73], [6.396, 6.218, 6.378], [2.505, 6.845, 16.239], [6.425, 4.864, 7.315], [9.197, 1.808, 7.404], [7.458, 7.239, 12.695], [5.918, 7.503, 7.233], [6.14, 3.351, 6.738], [2.119, 2.193, 6.689], [5.834, 2.175, 7.808], [3.004, 2.784, 9.272], [3.899, 4.96, 5.661], [1.571, 10.409, 13.515], [10.445, 3.09, 5.43], [4.702, 3.563, 5.989], [8.274, 0.164, 13.773], [2.09, 1.835, 11.603], [1.718, 4.435, 10.622], [0.006, 3.124, 12.545], [3.901, 5.904, 10.258], [2.704, 3.103, 10.837], [4.127, 3.621, 11.447], [8.959, 0.539, 9.472], [7.493, 2.953, 5.856], [4.191, 6.179, 12.721], [7.67, 6.731, 10.186], [9.59, 8.551, 10.322], [2.441, 4.121, 13.292], [9.209, 6.753, 8.222], [0.376, 6.528, 6.403], [5.028, 0.92, 8.472], [2.444, 9.813, 11.053], [9.854, 1.72, 8.886], [5.696, 10.062, 7.972], [9.309, 6.097, 6.773], [1.32, 4.409, 7.385], [9.548, 6.026, 14.735], [7.368, 10.222, 21.171], [9.05, 6.538, 18.692], [2.115, 2.487, 22.936], [5.619, 3.858, 21.461], [2.494, 5.385, 15.509], [1.083, 5.852, 18.668], [3.87, 6.442, 22.564], [2.143, 8.674, 19.348], [2.118, 3.857, 21.463], [2.34, 6.145, 13.474], [9.118, 9.108, 21.464], [9.046, 1.147, 18.971], [5.621, 5.296, 22.987], [7.25, 2.394, 18.693], [0.448, 7.658, 18.817], [7.367, 7.696, 20.979], [0.37, 6.443, 22.564], [0.365, 7.695, 20.979], [9.118, 7.738, 22.937], [6.021, 9.446, 15.019], [5.395, 0.158, 16.512], [5.62, 0.046, 22.986], [3.725, 2.301, 18.866], [5.446, 1.289, 18.443], [3.667, 6.651, 17.371], [8.849, 3.752, 19.297], [2.115, 7.736, 22.939], [6.864, 3.647, 17.063], [2.117, 9.107, 21.465], [7.37, 6.443, 22.563], [3.863, 7.695, 20.98], [8.269, 2.277, 11.938], [0.368, 1.194, 22.561], [0.368, 10.221, 21.173], [10.06, 4.794, 18.021], [5.769, 9.005, 19.415], [2.303, 0.986, 18.535], [10.239, 10.134, 16.729], [0.364, 2.445, 20.977], [9.799, 7.594, 14.479], [3.776, 3.646, 17.258], [7.053, 9.061, 13.461], [7.374, 7.605, 18.905], [9.118, 0.046, 22.987], [3.862, 2.445, 20.978], [3.314, 3.203, 15.314], [0.37, 4.972, 21.174], [2.119, 0.045, 22.988], [2.047, 3.394, 19.446], [5.616, 2.488, 22.932], [9.687, 5.502, 16.239], [5.22, 5.06, 17.707], [2.121, 5.295, 22.988], [3.869, 1.194, 22.562], [9.116, 2.488, 22.933], [3.869, 4.971, 21.173], [5.616, 7.738, 22.935], [9.119, 3.859, 21.461], [1.264, 7.725, 16.849], [7.369, 1.194, 22.56], [3.868, 10.221, 21.174], [7.408, 0.943, 17.016], [0.218, 3.007, 17.457], [5.618, 9.109, 21.462], [4.061, 8.156, 18.774], [7.364, 2.447, 20.976], [5.61, 3.728, 19.309], [0.627, 1.918, 18.954], [9.12, 5.296, 22.987], [9.181, 9.001, 19.273], [7.369, 4.974, 21.171], [7.527, 8.767, 17.292], [10.412, 0.186, 11.582], [7.569, 2.648, 14.49], [6.173, 5.852, 16.171], [0.735, 9.184, 15.021], [8.14, 5.325, 14.269], [6.156, 1.273, 12.664], [6.811, 4.297, 15.217], [1.315, 2.766, 14.969], [8.704, 10.216, 17.699], [3.867, 8.288, 11.153], [5.094, 3.957, 14.584], [4.159, 1.458, 15.677]]}, "structure_after_r2SCAN": {"cell_angstrom": [10.5, 10.5, 28.0], "elements": "Si O O Si Si O O O O Si O O O Si O Si O Si O O O O Si O Si Si Si Si O O Si O O O Si Si Si Si O O O O Si O O O Si O O O O O O O O Si O O O O O O O O O Si O Si O Si O Si O O O Hf O O Hf O Hf Hf Hf O O Hf Hf O Hf O O O Hf O Hf O O O O O Hf Hf O O Hf O Hf O O O O O O Hf Hf O O Hf O O O O O Hf O Hf O O O Hf O Hf O O O Hf Hf O O Hf O O O O O O O Y O O Ta O Ta Y O O", "tags": "011110101110101011011100011100110011010010000101001111111101111000100001212211212121211222211211112122212211112111122122121122222212211212112121111111111111", "positions_angstrom": [[6.169, 8.598, 8.393], [2.354, 7.821, 14.773], [9.708, 2.999, 9.914], [9.178, 10.083, 10.715], [7.542, 6.08, 11.627], [3.147, 6.063, 6.634], [1.81, 6.88, 11.532], [7.966, 6.501, 5.89], [5.303, 8.257, 9.685], [7.623, 1.688, 13.335], [5.477, 6.784, 18.857], [3.481, 0.656, 8.054], [6.196, 5.158, 11.628], [1.668, 5.991, 7.324], [7.621, 10.105, 11.347], [1.436, 3.488, 6.025], [3.998, 9.531, 17.264], [1.495, 0.32, 11.976], [7.749, 8.847, 8.584], [0.164, 5.346, 13.948], [5.35, 0.922, 10.121], [5.403, 9.496, 12.177], [9.06, 3.06, 6.37], [9.16, 4.525, 7.015], [2.323, 1.757, 8.241], [9.284, 3.442, 11.444], [4.609, 5.178, 11.595], [2.195, 5.937, 10.253], [2.502, 4.258, 5.012], [5.231, 5.897, 5.234], [8.581, 7.694, 9.34], [8.787, 4.986, 11.557], [0.892, 1.212, 8.763], [1.892, 6.64, 8.804], [6.068, 0.294, 11.41], [0.801, 3.77, 13.769], [6.396, 6.218, 6.378], [2.288, 6.968, 16.239], [6.425, 4.864, 7.315], [9.197, 1.808, 7.404], [7.407, 7.378, 12.605], [5.918, 7.503, 7.233], [6.14, 3.351, 6.738], [2.119, 2.193, 6.689], [5.834, 2.175, 7.808], [3.004, 2.78, 9.284], [3.899, 4.96, 5.661], [1.475, 10.488, 13.546], [10.445, 3.09, 5.43], [4.702, 3.563, 5.989], [8.297, 0.266, 13.81], [2.034, 1.871, 11.614], [1.677, 4.442, 10.587], [-0.045, 3.206, 12.547], [3.858, 5.927, 10.304], [2.664, 3.126, 10.839], [4.06, 3.659, 11.503], [8.969, 0.52, 9.448], [7.493, 2.953, 5.856], [4.105, 6.233, 12.768], [7.611, 6.719, 10.148], [9.551, 8.536, 10.344], [2.322, 4.23, 13.322], [9.209, 6.753, 8.222], [0.376, 6.528, 6.403], [5.028, 0.92, 8.472], [2.428, 9.845, 11.113], [9.854, 1.72, 8.886], [5.696, 10.062, 7.972], [9.309, 6.097, 6.773], [1.32, 4.409, 7.385], [9.311, 6.102, 14.64], [7.136, 10.484, 21.208], [8.755, 6.871, 18.537], [1.882, 2.748, 22.973], [5.386, 4.12, 21.498], [2.358, 5.505, 15.52], [0.724, 6.07, 18.712], [3.638, 6.703, 22.601], [1.901, 8.89, 19.349], [1.885, 4.118, 21.5], [2.239, 6.242, 13.483], [8.885, 9.37, 21.5], [8.897, 1.425, 19.012], [5.388, 5.558, 23.024], [7.028, 2.648, 18.728], [0.193, 7.904, 18.82], [7.134, 7.958, 21.016], [0.138, 6.705, 22.601], [0.133, 7.957, 21.016], [8.885, 8.0, 22.974], [5.984, 9.602, 15.008], [5.346, 0.245, 16.562], [5.387, 0.308, 23.023], [3.567, 2.533, 18.9], [5.276, 1.488, 18.498], [3.427, 6.816, 17.402], [8.602, 4.037, 19.333], [1.882, 7.998, 22.976], [6.713, 3.899, 17.1], [1.885, 9.369, 21.502], [7.137, 6.705, 22.6], [3.63, 7.957, 21.017], [8.204, 2.373, 11.971], [0.136, 1.456, 22.598], [0.135, 10.483, 21.21], [9.704, 5.058, 17.99], [5.478, 9.233, 19.473], [2.106, 1.268, 18.537], [10.031, 10.228, 16.751], [0.132, 2.706, 21.014], [9.562, 7.686, 14.442], [3.643, 3.809, 17.244], [7.041, 9.175, 13.473], [7.111, 7.929, 18.946], [8.885, 0.308, 23.024], [3.629, 2.706, 21.015], [3.226, 3.266, 15.332], [0.137, 5.234, 21.211], [1.886, 0.307, 23.024], [1.882, 3.664, 19.468], [5.383, 2.75, 22.969], [9.212, 5.55, 16.142], [5.043, 5.284, 17.648], [1.888, 5.557, 23.025], [3.636, 1.456, 22.599], [8.883, 2.75, 22.97], [3.636, 5.233, 21.21], [5.383, 7.999, 22.972], [8.886, 4.12, 21.498], [1.022, 7.828, 16.833], [7.136, 1.456, 22.597], [3.635, 10.482, 21.21], [7.277, 1.268, 17.047], [0.002, 3.315, 17.479], [5.385, 9.37, 21.5], [3.81, 8.351, 18.788], [7.131, 2.709, 21.013], [5.379, 3.97, 19.321], [0.469, 2.25, 18.977], [8.887, 5.558, 23.024], [8.948, 9.27, 19.311], [7.136, 5.235, 21.208], [7.153, 9.224, 17.415], [10.385, 0.195, 11.569], [7.49, 2.751, 14.532], [5.956, 6.006, 16.053], [0.504, 9.3, 15.002], [7.927, 5.417, 14.055], [6.153, 1.276, 12.705], [6.695, 4.43, 15.197], [1.217, 2.848, 15.0], [8.54, 10.518, 17.754], [3.857, 8.324, 11.146], [5.002, 4.008, 14.565], [4.113, 1.562, 15.718]]}, "run_times": ["melt and quench of 2 cells with the learned potential PET-MAD, 64 runs (156 atoms): 2,221 to 5,518 s each on 4 vCPUs (AMD EPYC, Intel Xeon).", "r²SCAN relaxation, 127 runs (156 atoms): 96 to 543 s each on 16 vCPUs (AMD EPYC, Intel Xeon).", "HSE06 single point, 4 runs (156 atoms): 345 to 803 s each on 16 vCPUs (AMD EPYC, Intel Xeon)."]}